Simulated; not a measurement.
{"formula": "Ba6AuAs2N", "space_group": "P2_1/c", "property": "relaxed structure and formation energy", "method": {"name": "r²SCAN+rVV10", "program": "dft"}, "notes": ["A learned potential took the relaxation's first steps, and DFT finished it. No distortion of lower symmetry was looked for, except any that an order of spins or orbitals brings, so the crystal may be unstable against one.", "The values with spin–orbit coupling rest on a further run, with no atom moved. All the others leave it out.", "The hull is built from a list of measured and predicted phases of these elements, in the same method. Most of those were relaxed by a learned potential and then loosely by DFT, which in a few left the potential's cell as it was.", "In our tests the cohesive energies of 22 transition metals missed by 0.4 eV per atom on average, and a compound carries its elements' errors in proportion.", "A label such as Ba1 counts that element's sites, in the structure's order.", "The formation energy is relative to bcc Ba, fcc Au, grey As and N₂ molecules.", "Our list of phases has no other structure of this formula, so none was compared."], "caution": "Some of these results are doubtful; see the notes after them.", "values": {"formation_energy_eV_per_atom": -0.952, "energy_above_hull_meV_per_atom": 80, "cohesive_energy_eV_per_atom": 3.76, "band_gap_eV": 0.0, "states_at_fermi_level_per_eV_per_atom": 0.21, "unenhanced_sommerfeld_coefficient_mJ_per_K2_per_mol_of_atoms": 0.5, "density_g_per_cm3": 5.63, "volume_Å3_per_atom": 34.92, "magnetic_order": "none", "formation_energy_with_spin_orbit_eV_per_atom": -0.95, "band_gap_with_spin_orbit_eV": 0.0, "states_at_fermi_level_with_spin_orbit_per_eV_per_atom": 0.19, "dimensions_of_bonding": 3, "is_polar": false, "nearest_neighbours_Å": {"Ba–N": 2.66, "Ba–Au": 3.23, "Ba–As": 3.26}, "neighbours": {"Ba1": "1 N at 2.80 Å, 3 As (1 at 3.26, 1 at 3.38 and 1 at 3.75 Å) and 1 Au at 3.28 Å [BaNAs₃, with angles of 90, 96, 104 and 150°]", "Ba2": "1 N at 2.84 Å, 1 Au at 3.27 Å, 3 As (1 at 3.39, 1 at 3.45 and 1 at 4.00 Å) and 5 Ba at 3.78 to 4.07 Å", "Ba3": "1 N at 2.66 Å, 1 Au at 3.23 Å and 2 As at 3.31 and 3.36 Å [BaNAs₂, with angles of 94, 108 and 140°]", "Au": "6 Ba (2 at 3.23, 2 at 3.27 and 2 at 3.28 Å) [octahedron, angles 83 to 97°]", "As": "8 Ba at 3.26 to 4.00 Å", "N": "6 Ba (2 at 2.66, 2 at 2.80 and 2 at 2.84 Å) [NBa₆ octahedron, angles 87 to 93°]"}, "lowest_mixture_of_other_formulas": [{"formula": "Ba3AsN", "space_group": "P6_3/mmc", "share_of_atoms": 0.5, "formation_energy_eV_per_atom": -1.068, "structure_is_by_analogy": true}, {"formula": "Ba5As3", "space_group": "P6_3/mcm", "share_of_atoms": 0.267, "formation_energy_eV_per_atom": -1.288, "structure_is_from": "the Materials Project"}, {"formula": "Ba3Au2", "space_group": "R-3", "share_of_atoms": 0.167, "formation_energy_eV_per_atom": -0.629, "structure_is_from": "the Materials Project"}, {"formula": "BaAu", "space_group": "Pnma", "share_of_atoms": 0.067, "formation_energy_eV_per_atom": -0.756, "structure_is_from": "the Materials Project"}], "energy_above_that_mixture_meV_per_atom": 80}, "structure": {"cell": {"a": 7.602, "b": 8.54, "c": 12.827, "beta": 123.01}, "sites": [["Ba", "4e", 0.1379, 0.1662, 0.4381], ["Ba", "4e", 0.283, 0.7092, 0.4304], ["Ba", "4e", 0.4182, 0.0546, 0.2731], ["Au", "2a", 0, 0, 0], ["As", "4e", 0.1934, 0.1022, 0.7441], ["N", "2d", 0.5, 0, 0.5]], "relaxed_in": "r²SCAN+rVV10", "before_relaxation": {"source": "a calculated one from the Alexandria database", "space_group": "P2_1/c", "cell": {"a": 7.716, "b": 8.617, "c": 13.191, "beta": 122.76}, "sites": [["Ba", "4e", 0.1367, 0.1657, 0.4351], ["Ba", "4e", 0.2793, 0.7091, 0.4285], ["Ba", "4e", 0.4204, 0.0523, 0.2729], ["Au", "2a", 0, 0, 0], ["As", "4e", 0.1917, 0.1036, 0.7427], ["N", "2d", 0.5, 0, 0.5]]}}, "notes_on_the_results": {"notes": ["The states at the Fermi level are averaged over about 0.1 eV. Its bands overlap so little that this average may be what gives it most of them, so they and the Sommerfeld coefficient are only rough.", "Through its 3 As and 1 N, Ba1 shares edges with 6 Ba, and corners with 14 Ba (Ba–As/N–Ba 75 to 180°). Through its 3 As and 1 N, Ba2 shares edges with 5 Ba, and corners with 16 Ba (Ba–N/As–Ba 75 to 180°). Through its 2 As and 1 N, Ba3 shares edges with 3 Ba, and corners with 13 Ba (Ba–N/As–Ba 75 to 180°). That count leaves out Au.", "No moments survive from a start with parallel spins.", "It has no gap, as the valence and conduction bands overlap, by at least 0.12 eV.", "With spin–orbit coupling it has no gap, as the valence and conduction bands overlap by at least 0.03 eV. Without it there is none, as they overlap by at least 0.12 eV. The two overlaps come from different k-points, so a change in them needn't all be the coupling's."], "on_the_method": {"known_error": "On compounds with a large volume per atom in our tests, it missed measured formation enthalpies by 0.06 eV per atom and volumes by 1.7% on average. Its competing phases and elements may have used any of our builds. Put on one zero, their energies agreed within 0.13 meV per atom in nine of ten, but about one magnetic run in fifty ended in another state."}}, "run_times": {"relaxation_and_ground_state": ["The learned potential PET-MAD, first guess at the structure, which DFT may not use (20 atoms): 15 s on 4 vCPUs (AMD EPYC).", "r²SCAN+rVV10 single point, 4 runs (20 atoms): from 18 s (54 k-points, light settings) to 70 s (126 k-points) on 16 vCPUs (Intel Xeon), summing to 2.8 min.", "r²SCAN+rVV10 relaxation (20 atoms, 60 k-points, 7 steps): 69 s on 16 vCPUs (Intel Xeon).", "r²SCAN+rVV10 single point with band energies, 3 runs (20 atoms, 72 k-points): from 30 s (bands at 117 k-points) to 35 s (bands at 26 k-points) on 16 vCPUs, summing to 98 s.", "r²SCAN+rVV10 single point with density of states (20 atoms, 36 k-points, 288-point k-mesh for the density of states): 55 s on 16 vCPUs (Intel Xeon).", "r²SCAN+rVV10+SOC single point with density of states (20 atoms, 36 k-points, 288-point k-mesh for the density of states): 18 min on 16 vCPUs (Intel Xeon).", "r²SCAN+rVV10+SOC single point with band energies (20 atoms, 36 k-points, bands at 15 k-points): 2.5 min on 16 vCPUs (Intel Xeon).", "Together these used 7.2 vCPU-hours."]}}